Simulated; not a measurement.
{"formula": "KH", "space_group": "Fm-3m", "property": "point defect", "of": {"defect": "interstitial Cu"}, "method": {"name": "HSE06 supercell at one k-point, with the atoms held where r²SCAN left them after a search in PBEsol, and corrected for its size", "program": "VASP 6.6.1, with our DFT code for the band gap and the permittivities, and pydefect 0.10.1 for the correction", "known_error": "Twelve levels of V to Ni in five semiconductors, none an oxide or halide, lay 0.2 eV too near the valence band on average and up to 0.75."}, "notes": ["Charges from +3 to −1 were calculated, in a supercell of 54 atoms whose images lie 12.0 Å apart. There, at one mean-value k-point, away from Γ, VASP relaxed ten defect structures with PBEsol, and then, with r²SCAN, the best at each charge that the defect held. A relaxation stops, often at its first step in the second functional, once it is predicted to gain under 4 meV more in the first or 8 meV in the second, and that gain is counted. One that runs out of steps may have up to 50 meV left. The size correction (after Kumagai and Oba) uses a static permittivity of 7.1.", "VASP then ran HSE06 on five of the defect's structures and on the perfect cell, with the atoms held. Those are the states that were stable in r²SCAN or might become so, with any other spin that lay lowest in PBEsol but that neither of the two could hold, and the hybrid hasn't tested any other charge. The valence-band top is the perfect cell's highest level, moved by r²SCAN's step from its k-point to the true top, and the gap of 4.5 eV is HSE06's by our DFT code.", "Where Cu has a partly filled d or f shell, its levels are less sure, since its structures and spins come from semilocal functionals, and a hybrid too can misplace such a shell.", "Each charge's spin was chosen at a k-point that splits degenerate levels, and in PBEsol unless another came close there, so a higher one may be the true one. Only its likeliest places were calculated, so a lower one may have been missed. Only the nearest neighbours are listed, so longer bonds may be left out.", "The remaining notes are on the crystal's structure and ground state.", "The gap in r²SCAN is typically 20 to 30% too narrow, by our tests."], "caution": "Some of these results are doubtful; see the notes after them.", "structure": {"cell": {"a": 5.658}, "sites": [["K", "4a", 0, 0, 0], ["H", "4b", 0.5, 0.5, 0.5]], "relaxed_in": "r²SCAN", "starting_structure": "a measured one from the Crystallography Open Database"}, "values": {"host_band_gap_eV": 4.5, "stable_charges": [3, 2, 1, -1], "transition_levels": [{"charges": "+3/+2", "above_valence_band_eV": 0.33, "below_conduction_band_eV": 4.17}, {"charges": "+2/+1", "above_valence_band_eV": 0.58, "below_conduction_band_eV": 3.92}, {"charges": "+1/-1", "above_valence_band_eV": 3.83, "below_conduction_band_eV": 0.67}]}, "ground_state": {"method": "r²SCAN", "program": "our DFT code", "energy_above_hull_meV_per_atom": 0, "magnetic_order": "none"}, "repeats": [{"of": "the study of a defect in HSE06", "report": ["Our DFT code repeated one HSE06 run for each charge that counts, on the structure that was picked from VASP's runs, with its own PAW files. Counting from the valence-band top, it has (+3/+2) at 0.36 eV (0.33 eV); (+2/+1) at 0.63 eV (0.58 eV); (+1/−1) at 3.83 eV (3.83 eV). VASP's values are in brackets. The gap, the step from the supercell's k-point to the true valence-band top and the permittivity weren't repeated. Our DFT code's orbitals weren't examined, so VASP's runs decide which states count."], "run_times": {"this_calculation": ["Our DFT code, HSE06 single point, 6 runs (1 k-point): from 29 s (54 atoms) to 68 s (55 atoms, spin-polarised, charged cell) on 16 vCPUs (AMD EPYC), summing to 4.8 min.", "pydefect, finite-size charge corrections, 4 runs: 2 to 3 s each on 4 vCPUs (Intel Xeon), summing to 9 s.", "Our DFT code, r²SCAN single point with band energies (2 atoms, 7×7×7 k-mesh, bands at 26 k-points): 3 s on 4 vCPUs (Intel Xeon).", "Together these used 78 vCPU-minutes."]}}], "notes_on_the_results": {"notes": ["As the Fermi level rises through the gap, the defect's charge goes from +3 to +2, then +1, then −1. (+3/+2) lies 0.33 eV above the valence-band top and 4.17 eV below the conduction-band bottom. (+2/+1) lies 0.58 eV above the valence-band top and 3.92 eV below the conduction-band bottom. (+1/−1) lies 3.83 eV above the valence-band top and 0.67 eV below the conduction-band bottom. It takes more than one electron at once (negative U), and there the charge 0 lies 0.30 eV higher.", "Counting from the valence-band top, the study from r²SCAN's energies, in the same gap, has (+3/+2) at 0.34 eV; (+2/+1) at 0.56 eV; (+1/−1) at 3.82 eV.", "At a charge of +1, it has 4 H at 1.70 Å, and 4 H atoms have moved 0.7 to 0.8 Å towards it. At a charge of +2, with one unpaired electron and 70% of the atoms' spin on one Cu, it has 4 H at 1.61 Å, and 4 H atoms have moved 0.9 to 1.0 Å towards it. At a charge of +3, it has 4 H at 1.51 Å, and one H atom has moved 3.4 Å off its site. At a charge of −1, it has 1 H at 1.68 Å, and one H atom has moved 1.9 Å away from it.", "In the study in r²SCAN, the last hole at a charge of +3 and +2 is bound hardly more deeply, if at all, than one that traps itself in the perfect crystal, which gains 0.85 eV with its self-interaction avoided. So it may belong or pass to the host, and those charges may not be stable. HSE06 often makes so wide a gap too narrow, by a few tenths of an eV or, in the widest, by over 2 eV, so levels may lie further from one edge or both than is given, and one just inside the true gap may be missed.", "The remaining notes are on the crystal's structure and ground state.", "Learned potentials relaxed some other structures of this formula and put them higher, and DFT didn't calculate them, so one may still be lower."]}, "run_times": {"this_property": ["Our DFT code, r²SCAN single point, 2 runs (2 atoms): 2 s (9×9×9 k-mesh) and 4 s (6×6×6 k-mesh) on 4 vCPUs.", "Our DFT code, HSE06 single point with band energies (2 atoms, 5×5×5 k-mesh, bands at 1 k-point): 2 s on 16 vCPUs (Intel Xeon).", "Our DFT code, r²SCAN single point with band energies (2 atoms, 7×7×7 k-mesh, bands at 4 k-points): 6 s on 4 vCPUs (Intel Xeon).", "Our DFT code, r²SCAN DFPT Γ-point phonons, permittivity and Born charges with their ground state (2 atoms, 6×6×6 k-mesh, further k-points of its own for the field's response): 10 s on 4 vCPUs (Intel Xeon).", "pydefect, finite-size charge corrections, 16 runs: 1 to 3 s each on 4 vCPUs, summing to 34 s.", "Its runs, timed or not, include those on the perfect crystal, and the semilocal search for the defect's structures."]}}